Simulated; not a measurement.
{"formula": "Cs2HgGeCl6", "space_group": "Fm-3m", "property": "effective masses", "method": {"name": "r²SCAN+rVV10 without spin–orbit coupling or phonons, as the bare bands' conductivity masses, averaged over each edge's carriers at 300 K", "program": "The DFT code and BoltzTraP2 26.3.1"}, "notes": ["The distance to the next band is the least at one k-point, among the states within 0.1 eV of the edge."], "caution": "Some of these results are doubtful; see the notes after them.", "structure": {"cell": {"a": 10.511}, "sites": [["Cs", "8c", 0.25, 0.25, 0.25], ["Hg", "4a", 0, 0, 0], ["Ge", "4b", 0.5, 0.5, 0.5], ["Cl", "24e", 0.2531, 0, 0]], "relaxed_in": "r²SCAN+rVV10", "starting_structure": "a calculated one from the Alexandria database"}, "values": {"electron_mass_mₑ": 0.24, "electron_density_of_states_mass_mₑ": 0.63, "effective_density_of_conduction_states_at_300_K_per_cm3": 1.3e+19, "conduction_bottom_at": "L", "distance_to_the_next_conduction_band_eV": 3.82, "hole_mass_mₑ": 0.49, "hole_density_of_states_mass_mₑ": 2.4, "effective_density_of_valence_states_at_300_K_per_cm3": 9.4e+19, "valence_top_at": "X", "distance_to_the_next_valence_band_eV": 1.76}, "ground_state": {"method": "r²SCAN+rVV10", "program": "dft", "energy_above_hull_meV_per_atom": 29, "magnetic_order": "none"}, "notes_on_the_results": {"notes": ["The gap of these bands, 0.73 eV, is well under HSE06's with spin–orbit coupling, 1.25, so a light band's mass is probably too light.", "The remaining notes are on the crystal's structure and ground state.", "At its size, the gap in r²SCAN+rVV10 is typically 20 to 40% too narrow, by our tests, and can be under half the real one."], "on_the_method": {"known_error": "These bands' gap is far from HSE06's, which our tests don't cover, and a light band's mass can then be off by a factor of two or more."}}, "run_times": {"this_property": ["r²SCAN+rVV10 single point with band energies (10 atoms, 3×3×3 k-mesh, bands at 16 k-points): 13 s on 4 vCPUs (Intel Xeon).", "r²SCAN+rVV10 single point with band energies, 5 runs (10 atoms, 3×3×3 k-mesh): from 4 s (bands at 77 k-points) to 20 s (bands at 320 k-points) on 16 vCPUs, summing to 58 s.", "BoltzTraP2, band interpolation and Boltzmann transport (10 atoms, 2 bands, 468 irreducible k-points): 8 s on 4 vCPUs (AMD EPYC).", "Together these used 17 vCPU-minutes."]}}